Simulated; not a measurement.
{"formula": "NaCdAlCl6", "space_group": "P312", "property": "spin–orbit splittings at the band edges", "method": {"name": "r²SCAN with spin–orbit coupling", "program": "dft", "known_error": "In our tests on 11 semiconductors with no atom heavier than tellurium, r²SCAN's split-off energies were typically 5% under the measured ones (in Carrier and Wei, arXiv:cond-mat/0403409), while its gaps are usually too narrow, and its spin splittings have had only one test against measurement (Sakano et al., arXiv:1205.3005)."}, "notes": ["The bands, and so the gap, were made self-consistent with spin–orbit coupling, with no atom moved.", "Coordinates of k are in the reciprocal axes of the conventional cell.", "The remaining notes are on the crystal's structure and ground state.", "The gap of a halide in r²SCAN+rVV10 is typically 25 to 35% too narrow, by our tests."], "structure": {"cell": {"a": 6.39, "c": 5.958}, "sites": [["Na", "1a", 0, 0, 0], ["Cd", "1d", "1/3", "2/3", 0.5], ["Al", "1f", "2/3", "1/3", 0.5], ["Cl", "6l", 0.374, 0.0328, 0.7296]], "relaxed_in": "r²SCAN+rVV10", "starting_structure": "a calculated one from the Alexandria database"}, "values": {"r²SCAN_gap_without_the_coupling_eV": 4.94, "r²SCAN_gap_with_the_coupling_eV": 4.91, "valence_top_at": "near k = (0, 0, 0.42)", "conduction_bottom_at": "Γ", "valence_spin_splitting_meV": 12, "valence_spin_splitting_coefficient_α_eV_Å": 0.06, "conduction_spin_splitting_meV": 0, "conduction_spin_splitting_coefficient_α_eV_Å": "under 0.05"}, "ground_state": {"method": "r²SCAN+rVV10", "program": "dft", "energy_above_hull_meV_per_atom": 31, "magnetic_order": "none"}, "notes_on_the_results": {"notes": ["Without the coupling, neither edge is a threefold level that lies clear of the other bands, so no split-off energy is given.", "Spins at the valence edge: the band's two branches lie 12 meV apart. The edge lies 0.088 Å⁻¹ from A, where time reversal makes them meet, and 4.0 meV higher than the band there. Near A they part by 2αk, with a linear coefficient α of 0.06 eV Å along [0 0 1] and next to nothing across it. The spins keep mostly to one axis, along [0 0 1]. Their component along it makes up 100% of their squared length, with each direction of k weighted by its splitting squared. Rashba's pattern makes up 0% of the spins' squared length, with the same weights.", "Spins at the conduction edge: the band's two branches lie within 1 meV of each other. Near Γ they have no splitting that is linear in k, or one with a coefficient under 0.05 eV Å."]}, "run_times": {"this_property": ["r²SCAN single point, 2 runs (9 atoms): 6 s (4×4×4 k-mesh) and 13 s (252 k-points) on 4 vCPUs (Intel Xeon).", "r²SCAN single point with band energies, 2 runs (9 atoms, 4×4×4 k-mesh): 8 s (bands at 40 k-points) and 19 s (bands at 63 k-points) on 4 vCPUs.", "r²SCAN+SOC single point with band energies (9 atoms, 4×4×4 k-mesh, with a search for the band edges over many further k-points): 13 s on 16 vCPUs (Intel Xeon).", "Together these used 6.5 vCPU-minutes."]}}